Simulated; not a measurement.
{"material": "amorphous Zr₀.₆Tm₀.₄O₁.₈ on InP", "family": "amorphous insulators on silicon, germanium and other cubic channels", "design": {"channel": "InP", "host": "Zr", "guest": "Tm", "share": 0.4, "nitrogen": 0}, "what": "one periodic stack of amorphous Zr₀.₆Tm₀.₄O₁.₈ and InP(001), with two interfaces", "formula": "In48Tm20Zr30O102P40", "method": "A stack is periodic, with two abrupt interfaces on InP(001), and has no native oxide, interlayer, hydrogen or fixed charge. Both of the channel's faces end in In. The insulator has just enough extra anions to take the electrons of the faces' cut bonds. The insulator was melted and quenched between the faces by the learned potential PET-MAD, with every mass set to 25 u, under restraints that keep the channel whole, its back bonds free of anions, the anions apart and the film unpolarised. Then r²SCAN relaxed it for up to about eight steps at one k-point, with the channel's inner planes held, and lined up the two sides by the potentials at their atoms. The insulator's edges are medians over 6 cells of the glass alone, which PET-MAD quenched and r²SCAN relaxed. They are from PBE0 with 1/ε∞ of exact exchange, in one snapshot of PET-MAD's zero-point and 300 K vibrations. The channel's edges are HSE06's at r²SCAN's lattice, with the valence edge raised as spin–orbit coupling raises r²SCAN's. The code is our DFT code, but for the channel's lattice and spin–orbit shift and the glass's ε∞, which are VASP's.", "check_against_measurements": {"summary": "This method failed its check, against internal photoemission from one group on 12 channels and photoemission from seven groups on silicon. Between channels, a change in the insulator's conduction edge over the channel's valence edge was 0.68 eV off (root mean square), where 0.5 was allowed and predicting no change gives 0.70. A change of insulator was 0.69 eV off for electrons, against 0.64, and 0.87 for holes, against 0.92. Without silica, both were about twice as far off as predicting no change. Against internal photoemission, the conduction edges of insulators other than silica lay 0.5 eV too low on silicon, on average, and 0.5 eV too high on germanium. Barriers for holes were 0.7 eV too high on average, and Al₂O₃'s and HfO₂'s on silicon 0.9 to 2.3 eV too high. Nine of the alloy channels weren't compared, SiGe among them. The channel's gap, which the barrier for electrons subtracts, is unchecked, as are the density, the permittivity and the bonds.", "properties": {}}, "known_limit": "Where our DFT code holds a lanthanide's 4f shell in the core, it uses pslibrary's PAW files with an added f projector. That projector was set by agreement with VASP, so a repeat in VASP isn't wholly independent.", "caveats": ["The potential feels no long-range field, and it sets where the ions near the interface end up, and so the interface's dipole. Melting eight pairs again in r²SCAN moved their mean barriers by up to 0.7 eV, and the standard errors leave that out.", "A stack has a gap if r²SCAN gives it over 0.3 eV at its one k-point. The others are averaged in, and the mean is unsound if they are the majority.", "The learned potential treated Tm as Lu. DFT has Tm with its 4f shell in the core, so the edges leave out any 4f levels.", "By our own rule, a cell is partly crystallised if its cations' strongest Bragg peak is over half a perfect crystal's. Glassy ones have 0.15 to 0.4 of it, and some lie between.", "The hybrid's gaps of these glasses can miss those of real films by about 2 eV either way. Silica's is 9.9 eV against a measured 8.9 (Afanas'ev and Stesmans, 2000)."], "this_stack": {"electron_barrier_ev": 2.429, "hole_barrier_ev": 2.181, "r2scan_gap_at_one_k_point_ev": 1.827}, "mean_of_all_stacks": {"electron_barrier_ev": 2.304, "hole_barrier_ev": 2.303, "percent_with_a_gap": 100.0}, "partly_crystallised": false, "strongest_bragg_peak_of_the_cations": 0.356, "mean_atom_of_the_channel_faces": {"bonds_to_insulator_anions": 2.188, "bonds_to_insulator_cations": 0.062, "bonds_along_the_face": 0.0, "share_with_under_four_bonds": 0.0}, "largest_force_left_ev_angstrom": 0.037, "quench_ps": 14.1, "structure_from_learned_potential": {"lattice_angstrom": [[11.81, 0.0, 0.0], [0.0, 11.81, 0.0], [0.0, 0.0, 31.737]], "sites_fractional": [["In", 0.9627, 0.9759, 0.4672], ["In", 0.2869, 0.2876, 0.4734], ["In", 0.9852, 0.494, 0.46], ["In", 0.2278, 0.7281, 0.4651], ["In", 0.5392, 0.0341, 0.4624], ["In", 0.7563, 0.2627, 0.4543], ["In", 0.5047, 0.532, 0.4762], ["In", 0.7505, 0.7439, 0.4652], ["P", 0.1348, 0.3735, 0.4223], ["P", 0.3809, 0.1377, 0.4234], ["P", 0.1221, 0.8806, 0.4237], ["P", 0.3795, 0.6318, 0.4221], ["P", 0.6179, 0.3954, 0.4207], ["P", 0.8798, 0.1216, 0.4161], ["P", 0.6303, 0.8771, 0.4188], ["P", 0.8697, 0.6263, 0.4151], ["In", 0.0085, 0.2518, 0.3731], ["In", 0.2537, 0.0065, 0.3756], ["In", 0.0028, 0.7534, 0.3726], ["In", 0.2519, 0.5008, 0.3736], ["In", 0.5027, 0.2576, 0.3734], ["In", 0.7514, 0.9996, 0.3706], ["In", 0.5026, 0.7554, 0.3727], ["In", 0.747, 0.5, 0.3706], ["P", 0.125, 0.125, 0.3256], ["P", 0.375, 0.375, 0.3256], ["P", 0.125, 0.625, 0.3256], ["P", 0.375, 0.875, 0.3256], ["P", 0.625, 0.125, 0.3256], ["P", 0.875, 0.375, 0.3256], ["P", 0.625, 0.625, 0.3256], ["P", 0.875, 0.875, 0.3256], ["In", 0.0, 0.0, 0.2791], ["In", 0.25, 0.25, 0.2791], ["In", 0.0, 0.5, 0.2791], ["In", 0.25, 0.75, 0.2791], ["In", 0.5, 0.0, 0.2791], ["In", 0.75, 0.25, 0.2791], ["In", 0.5, 0.5, 0.2791], ["In", 0.75, 0.75, 0.2791], ["P", 0.125, 0.375, 0.2326], ["P", 0.375, 0.125, 0.2326], ["P", 0.125, 0.875, 0.2326], ["P", 0.375, 0.625, 0.2326], ["P", 0.625, 0.375, 0.2326], ["P", 0.875, 0.125, 0.2326], ["P", 0.625, 0.875, 0.2326], ["P", 0.875, 0.625, 0.2326], ["In", 0.0, 0.25, 0.1861], ["In", 0.25, 0.0, 0.1861], ["In", 0.0, 0.75, 0.1861], ["In", 0.25, 0.5, 0.1861], ["In", 0.5, 0.25, 0.1861], ["In", 0.75, 0.0, 0.1861], ["In", 0.5, 0.75, 0.1861], ["In", 0.75, 0.5, 0.1861], ["P", 0.125, 0.125, 0.1395], ["P", 0.375, 0.375, 0.1395], ["P", 0.125, 0.625, 0.1395], ["P", 0.375, 0.875, 0.1395], ["P", 0.625, 0.125, 0.1395], ["P", 0.875, 0.375, 0.1395], ["P", 0.625, 0.625, 0.1395], ["P", 0.875, 0.875, 0.1395], ["In", 0.0042, 0.9947, 0.0929], ["In", 0.2557, 0.2449, 0.0938], ["In", 0.9932, 0.5055, 0.0913], ["In", 0.2473, 0.754, 0.0905], ["In", 0.4983, 0.9996, 0.093], ["In", 0.7455, 0.2565, 0.0915], ["In", 0.5, 0.5004, 0.0904], ["In", 0.7537, 0.7447, 0.0911], ["P", 0.1315, 0.3791, 0.0516], ["P", 0.3722, 0.1168, 0.0445], ["P", 0.1208, 0.875, 0.04], ["P", 0.3771, 0.6355, 0.0427], ["P", 0.6242, 0.3778, 0.041], ["P", 0.8828, 0.1289, 0.0495], ["P", 0.6223, 0.8711, 0.047], ["P", 0.8679, 0.6205, 0.037], ["In", 0.0252, 0.2413, 0.006], ["In", 0.2322, 0.0177, 0.9925], ["In", 0.9784, 0.7659, 0.9914], ["In", 0.2503, 0.4985, 0.003], ["In", 0.4849, 0.2546, 0.9975], ["In", 0.752, 0.0022, 0.0082], ["In", 0.5165, 0.7476, 0.9934], ["In", 0.7309, 0.5153, 0.9819], ["O", 0.4939, 0.8699, 0.9447], ["Tm", 0.9595, 0.2517, 0.7688], ["O", 0.9649, 0.128, 0.683], ["O", 0.0038, 0.7729, 0.6759], ["O", 0.1992, 0.57, 0.6917], ["O", 0.3668, 0.8848, 0.7032], ["Zr", 0.6822, 0.8995, 0.8385], ["Zr", 0.2369, 0.7235, 0.8063], ["O", 0.5641, 0.1352, 0.7287], ["O", 0.229, 0.936, 0.9354], ["O", 0.8522, 0.186, 0.572], ["O", 0.3797, 0.1879, 0.8248], ["O", 0.893, 0.6642, 0.7507], ["O", 0.829, 0.9022, 0.7138], ["O", 0.6738, 0.1222, 0.9673], ["Zr", 0.0559, 0.6429, 0.7203], ["Zr", 0.689, 0.0098, 0.7348], ["Zr", 0.284, 0.448, 0.6499], ["Zr", 0.5658, 0.166, 0.6654], ["O", 0.6419, 0.6987, 0.7638], ["O", 0.1652, 0.9909, 0.6838], ["O", 0.7127, 0.9545, 0.8968], ["O", 0.8991, 0.9827, 0.6266], ["O", 0.8857, 0.3518, 0.4865], ["Zr", 0.6291, 0.6592, 0.5689], ["Tm", 0.181, 0.6569, 0.9054], ["O", 0.3953, 0.9702, 0.8661], ["Zr", 0.4769, 0.7975, 0.7437], ["Zr", 0.8325, 0.5121, 0.7785], ["O", 0.968, 0.5487, 0.6766], ["O", 0.377, 0.6492, 0.9185], ["O", 0.8299, 0.5525, 0.9218], ["O", 0.9799, 0.7801, 0.5712], ["O", 0.1023, 0.6161, 0.4819], ["Zr", 0.8492, 0.417, 0.5464], ["O", 0.0241, 0.9689, 0.7495], ["O", 0.1349, 0.5537, 0.958], ["Tm", 0.3533, 0.5174, 0.7468], ["O", 0.9968, 0.3545, 0.57], ["O", 0.1005, 0.8332, 0.8136], ["O", 0.6013, 0.3315, 0.6864], ["Zr", 0.6707, 0.184, 0.5546], ["Zr", 0.9733, 0.9572, 0.8117], ["O", 0.7403, 0.4596, 0.7296], ["O", 0.4321, 0.1751, 0.9407], ["O", 0.1959, 0.2215, 0.5253], ["O", 0.3475, 0.0155, 0.5843], ["O", 0.8459, 0.8656, 0.4956], ["Zr", 0.3336, 0.9844, 0.6491], ["O", 0.3029, 0.8248, 0.6211], ["O", 0.6837, 0.3591, 0.5417], ["O", 0.8393, 0.5071, 0.6034], ["Zr", 0.4476, 0.3518, 0.8275], ["O", 0.6061, 0.5198, 0.6044], ["O", 0.5553, 0.4755, 0.8625], ["Zr", 0.2056, 0.9692, 0.8749], ["Zr", 0.3552, 0.7066, 0.5762], ["O", 0.3672, 0.4008, 0.6975], ["O", 0.3208, 0.0829, 0.7552], ["Zr", 0.5116, 0.9636, 0.5731], ["Zr", 0.994, 0.4297, 0.632], ["O", 0.7687, 0.5853, 0.8338], ["Zr", 0.2277, 0.206, 0.791], ["O", 0.6601, 0.1469, 0.49], ["O", 0.0618, 0.574, 0.5989], ["Tm", 0.569, 0.0773, 0.9112], ["Tm", 0.8903, 0.9409, 0.9139], ["O", 0.92, 0.5591, 0.5225], ["O", 0.3181, 0.1574, 0.6513], ["O", 0.86, 0.8931, 0.9767], ["O", 0.8872, 0.3285, 0.8906], ["O", 0.9236, 0.1328, 0.8211], ["O", 0.2293, 0.7249, 0.5341], ["O", 0.5038, 0.0157, 0.6412], ["O", 0.4269, 0.6609, 0.7091], ["O", 0.0288, 0.5591, 0.8712], ["Tm", 0.3087, 0.1914, 0.582], ["O", 0.9028, 0.3434, 0.9749], ["Tm", 0.0247, 0.1947, 0.8784], ["O", 0.7722, 0.1978, 0.7539], ["O", 0.0904, 0.2804, 0.8208], ["O", 0.1235, 0.3376, 0.9096], ["O", 0.6746, 0.2226, 0.6196], ["O", 0.859, 0.8452, 0.8487], ["Tm", 0.8934, 0.6724, 0.8775], ["O", 0.1685, 0.1779, 0.9738], ["O", 0.6857, 0.2176, 0.888], ["O", 0.2933, 0.3809, 0.7944], ["Tm", 0.2873, 0.7251, 0.6766], ["O", 0.9811, 0.4381, 0.7742], ["O", 0.7521, 0.6502, 0.6679], ["O", 0.4809, 0.9541, 0.5139], ["O", 0.1182, 0.1529, 0.6032], ["O", 0.2395, 0.5905, 0.8476], ["O", 0.3535, 0.3649, 0.5996], ["O", 0.8667, 0.3267, 0.6532], ["O", 0.5654, 0.7704, 0.8552], ["Tm", 0.4976, 0.4036, 0.5638], ["O", 0.5, 0.198, 0.5651], ["O", 0.5852, 0.6068, 0.9635], ["Zr", 0.4346, 0.0292, 0.8065], ["Tm", 0.1273, 0.4641, 0.8221], ["Zr", 0.059, 0.655, 0.5447], ["Tm", 0.9032, 0.6803, 0.6259], ["Zr", 0.7528, 0.745, 0.718], ["O", 0.1586, 0.5896, 0.7734], ["O", 0.1242, 0.2223, 0.7401], ["Zr", 0.2757, 0.2612, 0.9236], ["O", 0.0, 0.7614, 0.924], ["O", 0.1382, 0.3552, 0.6514], ["O", 0.4166, 0.3867, 0.5009], ["O", 0.3661, 0.3885, 0.9701], ["O", 0.2118, 0.1408, 0.8856], ["Zr", 0.6438, 0.317, 0.7488], ["O", 0.5615, 0.9304, 0.7804], ["Zr", 0.8375, 0.1558, 0.638], ["O", 0.5118, 0.4568, 0.7775], ["O", 0.5784, 0.2578, 0.8042], ["O", 0.9854, 0.0368, 0.5276], ["O", 0.6522, 0.6347, 0.504], ["Tm", 0.4763, 0.4909, 0.9252], ["Zr", 0.2047, 0.9494, 0.7498], ["O", 0.3281, 0.6016, 0.6223], ["Tm", 0.7357, 0.1729, 0.8246], ["O", 0.9049, 0.1203, 0.9277], ["O", 0.5129, 0.7872, 0.5806], ["O", 0.3694, 0.3667, 0.8856], ["O", 0.4074, 0.6716, 0.7908], ["O", 0.7604, 0.7554, 0.584], ["O", 0.0312, 0.9933, 0.8738], ["Tm", 0.8517, 0.9151, 0.5632], ["O", 0.4602, 0.5878, 0.5434], ["O", 0.3391, 0.8779, 0.7871], ["Tm", 0.7366, 0.4303, 0.875], ["O", 0.7741, 0.3639, 0.8089], ["Tm", 0.1426, 0.1808, 0.6744], ["O", 0.7769, 0.9857, 0.7929], ["Tm", 0.7191, 0.4612, 0.6576], ["Zr", 0.0381, 0.1862, 0.5526], ["Zr", 0.4284, 0.8022, 0.8941], ["O", 0.6669, 0.3899, 0.9394], ["Tm", 0.9928, 0.4507, 0.9291], ["O", 0.6792, 0.011, 0.5682], ["Tm", 0.5691, 0.6108, 0.8155], ["Zr", 0.9769, 0.9485, 0.6841], ["O", 0.5918, 0.0521, 0.842], ["O", 0.6177, 0.8599, 0.7092], ["Zr", 0.7876, 0.2408, 0.9402], ["O", 0.1643, 0.0439, 0.8087], ["O", 0.7172, 0.0827, 0.6761], ["O", 0.1828, 0.7753, 0.7339], ["O", 0.2621, 0.7974, 0.8694]]}, "structure_after_r2scan": {"lattice_angstrom": [[11.81, 0.0, 0.0], [0.0, 11.81, 0.0], [0.0, 0.0, 31.737]], "sites_fractional": [["In", 0.963, 0.9708, 0.4669], ["In", 0.2871, 0.284, 0.4748], ["In", 0.9842, 0.4935, 0.46], ["In", 0.2281, 0.7257, 0.4659], ["In", 0.5392, 0.0301, 0.4628], ["In", 0.7534, 0.2607, 0.4547], ["In", 0.5022, 0.5297, 0.4778], ["In", 0.7524, 0.7394, 0.4666], ["P", 0.135, 0.3714, 0.4233], ["P", 0.381, 0.1358, 0.424], ["P", 0.1232, 0.8781, 0.4236], ["P", 0.3798, 0.6302, 0.4226], ["P", 0.6157, 0.3947, 0.4215], ["P", 0.8793, 0.1205, 0.4169], ["P", 0.6321, 0.8741, 0.4196], ["P", 0.8696, 0.6252, 0.4149], ["In", 0.0079, 0.251, 0.3735], ["In", 0.2538, 0.0057, 0.3757], ["In", 0.0029, 0.7528, 0.3728], ["In", 0.2515, 0.4997, 0.3743], ["In", 0.5018, 0.2564, 0.3739], ["In", 0.751, 0.9987, 0.3711], ["In", 0.5026, 0.7548, 0.3731], ["In", 0.7456, 0.4984, 0.3709], ["P", 0.125, 0.125, 0.3256], ["P", 0.375, 0.375, 0.3256], ["P", 0.125, 0.625, 0.3256], ["P", 0.375, 0.875, 0.3256], ["P", 0.625, 0.125, 0.3256], ["P", 0.875, 0.375, 0.3256], ["P", 0.625, 0.625, 0.3256], ["P", 0.875, 0.875, 0.3256], ["In", 0.0, 0.0, 0.2791], ["In", 0.25, 0.25, 0.2791], ["In", 0.0, 0.5, 0.2791], ["In", 0.25, 0.75, 0.2791], ["In", 0.5, 0.0, 0.2791], ["In", 0.75, 0.25, 0.2791], ["In", 0.5, 0.5, 0.2791], ["In", 0.75, 0.75, 0.2791], ["P", 0.125, 0.375, 0.2326], ["P", 0.375, 0.125, 0.2326], ["P", 0.125, 0.875, 0.2326], ["P", 0.375, 0.625, 0.2326], ["P", 0.625, 0.375, 0.2326], ["P", 0.875, 0.125, 0.2326], ["P", 0.625, 0.875, 0.2326], ["P", 0.875, 0.625, 0.2326], ["In", 0.0, 0.25, 0.1861], ["In", 0.25, 0.0, 0.1861], ["In", 0.0, 0.75, 0.1861], ["In", 0.25, 0.5, 0.1861], ["In", 0.5, 0.25, 0.1861], ["In", 0.75, 0.0, 0.1861], ["In", 0.5, 0.75, 0.1861], ["In", 0.75, 0.5, 0.1861], ["P", 0.125, 0.125, 0.1395], ["P", 0.375, 0.375, 0.1395], ["P", 0.125, 0.625, 0.1395], ["P", 0.375, 0.875, 0.1395], ["P", 0.625, 0.125, 0.1395], ["P", 0.875, 0.375, 0.1395], ["P", 0.625, 0.625, 0.1395], ["P", 0.875, 0.875, 0.1395], ["In", 0.0048, 0.9932, 0.0933], ["In", 0.2557, 0.2446, 0.0937], ["In", 0.9937, 0.5044, 0.0913], ["In", 0.2477, 0.7528, 0.0908], ["In", 0.4991, 0.9983, 0.0934], ["In", 0.7453, 0.2564, 0.0919], ["In", 0.4995, 0.5003, 0.0902], ["In", 0.7545, 0.7436, 0.0909], ["P", 0.1281, 0.3752, 0.0513], ["P", 0.3744, 0.1167, 0.0453], ["P", 0.1198, 0.8723, 0.0408], ["P", 0.3758, 0.6338, 0.0426], ["P", 0.623, 0.3763, 0.0414], ["P", 0.8802, 0.1254, 0.0507], ["P", 0.6196, 0.8673, 0.0473], ["P", 0.8662, 0.6162, 0.0374], ["In", 0.0203, 0.2355, 0.0063], ["In", 0.2337, 0.0161, 0.9956], ["In", 0.9768, 0.7615, 0.9928], ["In", 0.2485, 0.495, 0.0036], ["In", 0.4896, 0.249, 0.997], ["In", 0.7498, 0.9989, 0.0093], ["In", 0.5155, 0.7441, 0.993], ["In", 0.7283, 0.5083, 0.9826], ["O", 0.4928, 0.866, 0.9441], ["Tm", 0.9562, 0.2408, 0.7706], ["O", 0.9641, 0.1173, 0.6855], ["O", 0.0058, 0.7615, 0.6778], ["O", 0.1966, 0.5596, 0.6922], ["O", 0.3624, 0.8773, 0.7049], ["Zr", 0.6797, 0.8905, 0.8396], ["Zr", 0.2299, 0.7173, 0.807], ["O", 0.5626, 0.1261, 0.7285], ["O", 0.2291, 0.9309, 0.9391], ["O", 0.8543, 0.1576, 0.5741], ["O", 0.3758, 0.1785, 0.8274], ["O", 0.8895, 0.6513, 0.7516], ["O", 0.8272, 0.8909, 0.7156], ["O", 0.6653, 0.1185, 0.9696], ["Zr", 0.053, 0.63, 0.7216], ["Zr", 0.686, 0.9986, 0.7357], ["Zr", 0.2858, 0.4401, 0.6504], ["Zr", 0.5665, 0.1562, 0.6652], ["O", 0.6386, 0.6903, 0.7654], ["O", 0.1633, 0.9822, 0.6848], ["O", 0.7088, 0.9461, 0.8985], ["O", 0.8984, 0.9697, 0.6296], ["O", 0.8799, 0.3542, 0.4861], ["Zr", 0.6293, 0.6602, 0.5702], ["Tm", 0.1733, 0.6549, 0.9062], ["O", 0.3937, 0.9651, 0.8688], ["Zr", 0.4732, 0.7886, 0.7453], ["Zr", 0.8286, 0.5005, 0.7796], ["O", 0.9667, 0.5367, 0.6771], ["O", 0.3723, 0.6455, 0.9204], ["O", 0.825, 0.5463, 0.9228], ["O", 0.981, 0.7756, 0.5728], ["O", 0.1019, 0.6142, 0.482], ["Zr", 0.8451, 0.4205, 0.5456], ["O", 0.0251, 0.9582, 0.7515], ["O", 0.1304, 0.551, 0.9596], ["Tm", 0.3451, 0.5096, 0.7487], ["O", 0.9851, 0.3441, 0.5691], ["O", 0.0825, 0.8086, 0.8164], ["O", 0.6013, 0.321, 0.6864], ["Zr", 0.6757, 0.1708, 0.5556], ["Zr", 0.975, 0.9454, 0.8134], ["O", 0.7368, 0.4481, 0.7308], ["O", 0.4273, 0.1686, 0.942], ["O", 0.1963, 0.2187, 0.5269], ["O", 0.3393, 0.0058, 0.585], ["O", 0.8484, 0.8612, 0.4964], ["Zr", 0.3326, 0.9751, 0.6496], ["O", 0.2987, 0.8158, 0.6222], ["O", 0.6844, 0.3491, 0.5433], ["O", 0.8402, 0.5012, 0.6043], ["Zr", 0.4444, 0.3421, 0.8286], ["O", 0.6087, 0.5177, 0.6048], ["O", 0.5515, 0.4668, 0.864], ["Zr", 0.2056, 0.9671, 0.8796], ["Zr", 0.3553, 0.7023, 0.5776], ["O", 0.3648, 0.3945, 0.6988], ["O", 0.3193, 0.0757, 0.7576], ["Zr", 0.5057, 0.9675, 0.5712], ["Zr", 0.9938, 0.4212, 0.6314], ["O", 0.765, 0.5753, 0.8347], ["Zr", 0.2235, 0.1952, 0.7941], ["O", 0.6603, 0.1427, 0.4905], ["O", 0.0608, 0.5659, 0.598], ["Tm", 0.562, 0.0644, 0.9126], ["Tm", 0.8868, 0.9328, 0.9154], ["O", 0.9187, 0.5608, 0.5223], ["O", 0.3142, 0.1472, 0.6523], ["O", 0.8574, 0.8878, 0.9787], ["O", 0.8834, 0.3206, 0.893], ["O", 0.9197, 0.1235, 0.8236], ["O", 0.2311, 0.7195, 0.5348], ["O", 0.501, 0.0065, 0.6415], ["O", 0.4218, 0.6535, 0.7111], ["O", 0.0251, 0.5502, 0.8735], ["Tm", 0.3078, 0.1829, 0.5833], ["O", 0.8942, 0.3374, 0.9769], ["Tm", 0.0196, 0.1868, 0.8807], ["O", 0.7692, 0.189, 0.7551], ["O", 0.086, 0.2703, 0.8228], ["O", 0.1185, 0.3308, 0.9125], ["O", 0.6767, 0.2132, 0.6198], ["O", 0.8537, 0.8381, 0.8508], ["Tm", 0.8899, 0.6647, 0.8776], ["O", 0.1659, 0.173, 0.9757], ["O", 0.6812, 0.2091, 0.8894], ["O", 0.2887, 0.3703, 0.7967], ["Tm", 0.2823, 0.7168, 0.6779], ["O", 0.978, 0.428, 0.7758], ["O", 0.7528, 0.6407, 0.6692], ["O", 0.4739, 0.9458, 0.5123], ["O", 0.1151, 0.1464, 0.6044], ["O", 0.2328, 0.5859, 0.8489], ["O", 0.3638, 0.3528, 0.6019], ["O", 0.8686, 0.3173, 0.6533], ["O", 0.562, 0.7619, 0.8563], ["Tm", 0.5023, 0.4032, 0.5649], ["O", 0.5027, 0.1658, 0.5662], ["O", 0.5826, 0.6014, 0.9645], ["Zr", 0.4318, 0.0207, 0.8083], ["Tm", 0.1241, 0.4551, 0.8238], ["Zr", 0.0601, 0.6532, 0.545], ["Tm", 0.9037, 0.6738, 0.6266], ["Zr", 0.7497, 0.7348, 0.7194], ["O", 0.1596, 0.5762, 0.7737], ["O", 0.1228, 0.2122, 0.7423], ["Zr", 0.2727, 0.2582, 0.9257], ["O", 0.9954, 0.7554, 0.9253], ["O", 0.1393, 0.3472, 0.6505], ["O", 0.4177, 0.3806, 0.5025], ["O", 0.3634, 0.3838, 0.9712], ["O", 0.209, 0.1373, 0.8871], ["Zr", 0.6402, 0.3053, 0.7491], ["O", 0.5578, 0.9221, 0.7816], ["Zr", 0.8391, 0.1441, 0.64], ["O", 0.5057, 0.4482, 0.7794], ["O", 0.5735, 0.2462, 0.8044], ["O", 0.9921, 0.0289, 0.5271], ["O", 0.6536, 0.6321, 0.5057], ["Tm", 0.4717, 0.4856, 0.9264], ["Zr", 0.2063, 0.9422, 0.7496], ["O", 0.3306, 0.5941, 0.6236], ["Tm", 0.7315, 0.1623, 0.826], ["O", 0.9008, 0.1124, 0.9307], ["O", 0.5103, 0.7855, 0.5804], ["O", 0.3648, 0.361, 0.8867], ["O", 0.403, 0.6635, 0.7924], ["O", 0.7624, 0.7509, 0.5854], ["O", 0.031, 0.9851, 0.8764], ["Tm", 0.854, 0.9133, 0.5644], ["O", 0.4611, 0.5808, 0.5441], ["O", 0.3355, 0.8701, 0.7889], ["Tm", 0.7328, 0.4215, 0.876], ["O", 0.7703, 0.3537, 0.8105], ["Tm", 0.1409, 0.1731, 0.6758], ["O", 0.7723, 0.977, 0.7939], ["Tm", 0.7212, 0.452, 0.6583], ["Zr", 0.0377, 0.1778, 0.5531], ["Zr", 0.4247, 0.7952, 0.8943], ["O", 0.6619, 0.3822, 0.9409], ["Tm", 0.9882, 0.445, 0.9315], ["O", 0.6784, 0.9983, 0.5663], ["Tm", 0.564, 0.6015, 0.8163], ["Zr", 0.9765, 0.9369, 0.6864], ["O", 0.5887, 0.0427, 0.8437], ["O", 0.6145, 0.85, 0.7105], ["Zr", 0.7817, 0.233, 0.9412], ["O", 0.1612, 0.0283, 0.8106], ["O", 0.7168, 0.0723, 0.677], ["O", 0.1811, 0.7651, 0.7369], ["O", 0.2568, 0.7948, 0.8702]]}, "definitions": "The barrier for holes is the channel's valence edge less the insulator's, and that for electrons is the insulator's conduction edge less the channel's. By our own rule, the glass's valence edge passes over one filled level for every 20 anions, which in oxides usually puts it 0.2 to 0.7 eV under the highest, and with nitrogen can put it further. Its conduction edge passes over up to as many empty levels that are spread over fewer than ten atoms.", "run_times": ["r²SCAN and HSE06 on the channel's crystal in our DFT code (8 atoms): 28 s on 16 vCPUs (AMD EPYC).", "melt, quench and vibrations of the glass with PET-MAD, 6 runs (98 atoms): 2,028 to 2,115 s each on 4 vCPUs (AMD EPYC).", "r²SCAN relaxation of the glass in our DFT code, 6 runs (98 atoms): 185 to 569 s each on 16 vCPUs (AMD EPYC, Intel Xeon).", "levels of the glass in our DFT code, once with HSE06 and twice with dielectric-dependent PBE0, 6 runs (98 atoms): 231 to 616 s each on 16 vCPUs (AMD EPYC, Intel Xeon).", "melt and quench of the insulator on the channel with PET-MAD, 10 runs (240 atoms): 1,136 to 1,668 s each on 16 vCPUs (AMD EPYC).", "r²SCAN relaxation of the stack in our DFT code, 10 runs (240 atoms): 244 to 1,246 s each on 16 vCPUs (AMD EPYC, Intel Xeon)."]}